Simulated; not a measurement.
{"formula": "CsMnPuS3", "space_group": "Cmcm", "property": "Bader charges", "method": {"name": "r²SCAN+rVV10, with Bader's analysis of the density", "program": "our DFT code", "known_error": "In our tests on over 100 crystals, our DFT code's and VASP's mean charges of an element differed by 0.01 e in the median, and by about 0.3 e at most, in perchlorates, where our DFT code's match a calculation with all the electrons."}, "notes": ["A Bader charge is not an oxidation state: in a salt it's usually smaller, and in an alloy it also counts how the atoms share the space.", "Our own script averages the atoms' charges, and gives any maximum of the density on a bond between two like atoms of a non-metal or metalloid to those atoms.", "The values leave out spin–orbit coupling.", "The remaining notes are on the crystal's structure and ground state.", "A partly filled 5f shell has several states in r²SCAN, and a calculation can end in one that is up to 0.1 eV per atom above the lowest, with another gap and another ranking of the magnetic orders.", "r²SCAN puts the filled 5f levels of plutonium too high and the empty ones too low, so the real gap may be much wider than r²SCAN's.", "The ground state's two gaps alone don't show whether spin–orbit coupling has inverted the bands.", "With spin–orbit coupling a gap in r²SCAN+rVV10 is usually too narrow, unless the bands are inverted, so it needn't be nearer the real one than the gap without.", "r²SCAN+rVV10 can choose the wrong magnetic order, or give one to a crystal that really has none."], "caution": "The crystal's structure or ground state is in some doubt; see the notes after the results.", "structure": {"cell": {"a": 4.14, "b": 15.112, "c": 10.758}, "sites": [["Cs", "4c", 0, 0.2619, 0.25], ["Mn", "4c", 0, 0.5388, 0.25], ["Pu", "4a", 0, 0, 0], ["S", "4c", 0, 0.9508, 0.25], ["S", "8f", 0, 0.3834, 0.5595]], "relaxed_in": "r²SCAN+rVV10", "starting_structure": "a calculated one from the Alexandria database"}, "values": {"mean_charges_e": {"Cs": 0.82, "Mn": 1.11, "Pu": 1.82, "S": -1.25}, "mean_basin_volumes_Å3": {"Cs": 37.5, "Mn": 13.3, "Pu": 20.1, "S": 32.4}}, "ground_state": {"method": "r²SCAN+rVV10", "program": "our DFT code", "energy_above_hull_meV_per_atom": 11, "magnetic_order": "ferrimagnetic"}, "notes_on_the_results": {"notes": ["The remaining notes are on the crystal's structure and ground state.", "The ground state's moments on plutonium are the spins alone, without the orbital moments that spin–orbit coupling brings. The real moments on plutonium, and their order, may be quite different, or they may vanish."]}, "run_times": {"this_property": ["Our DFT code, r²SCAN+rVV10 single point with Bader charges (12 atoms, 144 k-points, spin-polarised): 53 s on 16 vCPUs (Intel Xeon)."]}}